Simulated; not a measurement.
{"step": "CH3C(C)C(CH2)O* + O* → CH3C(C)C(CH)O* + OH*", "face": "Ru(0001)", "about": "Part of a network of reactions for the thermal atomic layer deposition of Ru on itself. The slab was cut from the crystal at rev-vdW-DF2's lattice (a = 2.711, c = 4.276 Å), and is 6.4 Å thick, with its lowest 50% of atoms held. In rev-vdW-DF2's tests of this slab with Cl, CO and an adatom, a finer k-mesh than the energies' moved an energy of adsorption by up to 0.01 eV (0.5%), a wider cell (where the site was the same) by 0.01 eV (0.6%), and more held layers by 0.07 eV (3.3%), where the percentages are of those energies' mean size.", "method": "Plane-wave PAW DFT in our DFT code. rev-vdW-DF2 made the structures and vibrations, from starts that learned potentials proposed, and r²SCAN+rVV10, optB88-vdW and RPBE are single points on those structures. optB88-vdW is close kin to rev-vdW-DF2, so their agreement shows little, and RPBE has no dispersion, so it binds large fragments too weakly. A star marks what is adsorbed. Each fragment is alone in its cell on a clean face, where a film that grows is crowded and rough. Energies are electronic, with no zero-point energy unless they say so. The slab is Ru64, with its lowest 32 atoms held, in a cell of 1.02 nm² by 25 Å, with a dipole correction. Its k-mesh is 2×2 shifted for structures and 3×3 shifted for energies, which are extrapolated from a Gaussian smearing of 0.2 eV. Each energy had a search for lower electronic states. rev-vdW-DF2's also tested for a magnet, and the other methods have spin only where it found one. Wavenumbers are with the slab held still, so by the reduced mass the stretch of a bond to one of its atoms is too low, by up to about half where that atom is much the lighter. Reactants and products are each at their lowest found, and apart, from runs that aren't among those timed here. Atoms count as bonded within 1.22 times the sum of their covalent radii plus 0.1 Å, and hollows of different stacking aren't told apart.", "search": "The learned potential PET-MAD began 18 scans and 40 guesses with the bonds half made, and refined the lowest, which it also tried at 24 other places. Another learned potential climbed from 32 copies of the lowest tops. DFT tried 3 of the lowest paths, and a lower one may exist. Moves between sites and conformers are taken to be faster than the step. One calculator jumped between all these structures, which is the likely cause of any warning on its trajectory's energy.", "known_errors": ["Against 15 barriers of small molecules on Ru, Rh, Ir and NiAl, derived from measurements (three are those of functionals that match molecular beams, one of them RPBE), the mean absolute error was 0.41 eV (46% of the mean size) in rev-vdW-DF2, 0.50 (55%) in r²SCAN+rVV10, 0.35 (39%) in optB88-vdW and 0.16 (18%) in RPBE. On average rev-vdW-DF2 put the 7 from the gas 0.56 eV (77%) too low, the 5 splittings on the surface 0.29 eV (31%) too low and the 3 recombinations 0.28 eV (22%) too high. In rev-vdW-DF2, 29 differences between them of over 0.2 eV (0.87 on average) were 58% off, and 86% had the right sign. So rev-vdW-DF2 missed our pass mark (0.2 eV and 25%, with differences under 50% off and 85% right in sign). RPBE met it. Trends between faces are barely tested. No measured case had a halogen, a precursor or a large ligand, or was on Mo or a silicide.", "A random 162 steps were searched again on PET-MAD alone, about three times as hard and from another seed. In rev-vdW-DF2 its top was over 0.1 eV lower (about 14% of a typical barrier) in 24, and that much higher in 11. Only 10 of the lower ones were converged saddles that lead to the products, and those were at most 0.5 eV lower.", "As a test of the program alone, VASP made r²SCAN+rVV10 single points on the same structures for 1099 steps of smaller fragments without spin. Its barriers differed from our DFT code's by a mean 0.004 eV (0.6% of their mean size), and by at most 0.03."], "outcome": "The top is a saddle that was converged on DFT's forces, with a negative curvature along its mode. DFT relaxations from its two sides gave the structures before and after it. Those could stop at 0.05 eV/Å, so either may be a shelf and no true minimum.", "top_above_the_reactants_eV": {"rev-vdW-DF2": 1.89, "r²SCAN+rVV10": 2.05, "optB88-vdW": 1.96, "RPBE": 1.9, "range": "0.16 eV, 8% of their mean size (0.16 eV without RPBE)"}, "reaction_energy_eV": {"rev-vdW-DF2": 0.77, "r²SCAN+rVV10": 0.87, "optB88-vdW": 0.84, "RPBE": 0.53, "range": "0.34 eV, 45% of their mean size (0.10 eV without RPBE)", "signs": "agree"}, "rates": {"about": "By transition-state theory, at kT/h over the highest in free energy of the top and the two sides, with no tunnelling, diffusion or count of equivalent paths. Where two fragments meet, a constant is per site, and is to be multiplied by both coverages. The adsorbate's atoms vibrate harmonically on a rigid slab, with imaginary modes and those under 50 cm⁻¹ raised to that, which understates the entropy of what is loosely bound.", "°C": [200, 300, 400], "forward": {"rev-vdW-DF2_zero_point_change_to_the_top_eV": -0.18, "rev-vdW-DF2_prefactor_over_the_top_at_300_°C_per_s": "8.1e+12", "log10_rate_constant_per_s": {"rev-vdW-DF2": [-5.4, -2.1, 0.1], "r²SCAN+rVV10": [-7.1, -3.5, -1.0], "optB88-vdW": [-6.1, -2.7, -0.3], "RPBE": [-5.5, -2.2, 0.1], "range": [1.7, 1.4, 1.1], "range_without_RPBE": [1.7, 1.4, 1.1]}}, "backward": {"rev-vdW-DF2_zero_point_change_to_the_top_eV": -0.1, "rev-vdW-DF2_prefactor_over_the_top_at_300_°C_per_s": "7.9e+11", "log10_rate_constant_per_s": {"rev-vdW-DF2": [1.1, 2.9, 4.2], "r²SCAN+rVV10": [0.4, 2.4, 3.8], "optB88-vdW": [1.1, 2.9, 4.3], "RPBE": [-1.6, 0.8, 2.4], "range": [2.7, 2.1, 1.9], "range_without_RPBE": [0.7, 0.5, 0.5]}}}, "in_rev-vdW-DF2": {"apart": {"CH3C(C)C(CH2)O*": "C to 3 Ru; C to 1 Ru (×3); O to 1 Ru", "O*": "O to 3 Ru", "CH3C(C)C(CH)O*": "C to 3 Ru (×2); C to 1 Ru", "OH*": "O to 3 Ru"}, "along_the_path": {"before": {"eV_against_the_top_on_the_structures_mesh": -1.51, "parting_C8–H10_Å": 1.09, "forming_H10–O12_Å": 2.42, "bonded": "C to 3 Ru; C to 1 Ru (×2); O to 1 Ru; O to 3 Ru"}, "top": {"eV_against_the_top_on_the_structures_mesh": 0.0, "parting_C8–H10_Å": 1.51, "forming_H10–O12_Å": 1.14, "bonded": "C to 3 Ru; C to 1 Ru (×3); O to 1 Ru; O to 2 Ru"}, "after": {"eV_against_the_top_on_the_structures_mesh": -0.32, "parting_C8–H10_Å": 3.38, "forming_H10–O12_Å": 0.97, "bonded": "C to 3 Ru; C to 1 Ru (×3); O to 1 Ru; O to 3 Ru"}}, "at_the_top": {"bonds_to_the_slab_Å": {"C1–Ru(s)": [2.03, 2.04, 2.05], "C2–Ru(s)": [2.15], "C7–Ru(s)": [2.51], "C8–Ru(s)": [2.0], "O11–Ru(s)": [2.11], "O12–Ru(s)": [2.06, 2.09]}, "own_bonds_Å": {"C1–C2": 1.45, "C2–C3": 1.51, "C2–C7": 1.49, "C7–C8": 1.45, "C7–O11": 1.33}, "bader_charge_e": -1.64, "bader_charges_e": {"C1": -0.48, "C2": -0.08, "C3": 0.03, "C7": 0.59, "C8": -0.34, "O11": -1.02, "O12": -0.92}, "work_function_eV": {"clean": 5.3, "with_it": 5.03}, "d_band_centre_of_the_bonded_atoms_when_clean_eV": -1.46, "largest_move_of_a_slab_atom_Å": 0.15, "wavenumbers_cm-1": "1092i 117 139 184 198 246 273 288 311 366 416 469 497 526 545 562 592 624 693 743 935 975 1000 1056 1125 1167 1193 1257 1304 1343 1404 1425 2908 2966 3009 3012", "structure_Å": "C1 0.00 0.00 1.30; C2 1.07 -0.56 2.09; C3 0.87 -1.72 3.03; H4 1.78 -2.34 3.09; H5 0.65 -1.33 4.05; H6 0.02 -2.34 2.72; C7 2.42 0.08 2.04; C8 2.62 1.52 2.02; H9 3.38 1.92 2.70; H10 1.37 2.37 2.07; O11 3.50 -0.69 2.13; O12 0.48 2.95 1.67; Ru(s) -1.45 -0.79 0.11; Ru(s) 1.33 -0.82 -0.04; Ru(s) -0.05 1.66 0.12; Ru(s) 2.70 1.60 0.02; Ru(s) 4.00 -0.79 0.09; Ru(s) 1.26 3.90 0.03"}}, "run_times": ["a search for a fragment's poses with the learned potential PET-MAD (75 atoms): 261 s on 16 vCPUs (AMD EPYC).", "a search for a step's saddles with the learned potential PET-MAD (76 atoms): 1,399 s on 16 vCPUs (AMD EPYC).", "rev-vdW-DF2 search for a saddle and its ends in our DFT code, with the learned potential PET-MAD choosing the steps (76 atoms): 1,092 s on 16 vCPUs (AMD EPYC).", "rev-vdW-DF2 relaxation of a slab in our DFT code (64 atoms): 29 s on 16 vCPUs (AMD EPYC).", "rev-vdW-DF2 single point on a slab in our DFT code, with a search for lower electronic states, 3 runs (64 to 76 atoms): 18 to 410 s each on 16 vCPUs (AMD EPYC).", "r²SCAN+rVV10 single point on a slab in our DFT code, with a search for lower electronic states, 2 runs (64 to 76 atoms): 115 to 271 s each on 16 vCPUs (AMD EPYC).", "optB88-vdW single point on a slab in our DFT code, with a search for lower electronic states, 2 runs (64 to 76 atoms): 35 to 61 s each on 16 vCPUs (AMD EPYC).", "RPBE single point on a slab in our DFT code, with a search for lower electronic states, 2 runs (64 to 76 atoms): 31 to 65 s each on 16 vCPUs (AMD EPYC).", "searches for saddles and their ends with a learned potential, and not DFT (76 atoms): 5 s on one shared H100.", "rev-vdW-DF2 force constants of an adsorbate by finite differences in our DFT code, 2 runs (76 atoms): 625 to 766 s each on 16 vCPUs (AMD EPYC)."]}